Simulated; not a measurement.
{"property": "adsorption energy beyond DFT", "adsorbate": "TiCl4", "adsorbate_name": "titanium tetrachloride", "adsorbate_formula": "Cl4Ti", "surface": "bare α-Al₂O₃(0001)", "series": ["Adsorption of compounds of Ti on bare α-Al₂O₃(0001), changing the ligands", "Adsorption of the compounds MCl4 on bare α-Al₂O₃(0001), changing the central atom M", "Adsorption of TiCl4 on bare oxides, changing the oxide", "Adsorption of TiCl4 on bare Al₂O₃, changing its form and face", "Adsorption of TiCl4 on α-Al₂O₃(0001), changing how the surface is ended"], "definition": "The energy of the slab with one adsorbate, less those of the relaxed clean slab and the free adsorbate, so that a negative one means binding. It has no zero-point, thermal or spin–orbit term.", "slab": "The slab was cut from the bulk crystal, with 4 Al–O₃–Al layers, of which the lowest is held. Its back is bare and relaxed. Its cell has 56 Al and 84 O, and one adsorbate on one side, which is 0.73 per nm².", "structures": "A value beyond DFT is from single points on r²SCAN+rVV10's lattice and structures, and not at its own minimum. The structure with the adsorbate is the lowest found in which it stays whole, from poses that learned potentials proposed. Its Ti is bonded to 3 O of the surface; 3 of its Cl are each bonded to 1 Al of the surface.", "methods": {"RPA": "Exact exchange and the RPA's correlation on PBEsol's orbitals, with PAW, cutoffs of 570 eV for the orbitals and 200 eV for the response, and the DFT code's own corrections for that cutoff and for the mesh. It takes the whole slab, without spin, in a cell 20 Å high, with the Γ point, and the free adsorbate in a box. rSE adds renormalised single excitations.", "the functionals": "Plane-wave PAW DFT, with a dipole correction and Gaussian smearing of 0.01 eV, extrapolated to none. r²SCAN+rVV10 relaxed the slabs at a cutoff of 570 eV with the Γ point. rev-vdW-DF2, RPBE-D3, HSE06-D3 and ωB97M-V are self-consistent single points on those structures, at 510 eV (570 for ωB97M-V). D3 is the dftd3 library's, with zero damping for RPBE and Becke–Johnson damping for HSE06. The free adsorbate is in a box, at Γ. The DFT code's cutoffs are the middle of a smooth edge, and its single points have its search for lower electronic states. The slab's runs have no spin, and that with the adsorbate was tested for a magnetic state."}, "known_errors": {"beyond DFT": "This sort of face and adsorbate is unchecked against measurements. Against 25 measured energies of small molecules on bare MgO, TiO₂ and ZnO, RPA+rSE erred by 0.15 eV (24%) on average, nearly all by binding too strongly, which met our marks; RPA erred by 0.09 eV (15%) on average, which met our marks; r²SCAN+rVV10 erred by 0.12 eV (20%) in the same cases. rSE can overshoot in bonds to a metal with an empty d shell, as it did by 0.23 eV (29%) against 13 measurements on TiO₂. In 76 adsorptions on covalent faces, mostly weak ones (with a median of 0.4 eV), correcting a cluster to CCSD(T) moved RPA+rSE by 0.03 eV (6%) on average, and the RPA alone lay 0.09 eV (17%) from the result. In tests of convergence alone, a finer mesh or a higher response cutoff moved the RPA by 0.01 eV (1%) on average.", "the functionals": "Against 25 measured energies of small molecules on bare MgO, TiO₂ and ZnO, r²SCAN+rVV10 passed our check. It missed them by 0.12 eV on average (20% of their mean), always binding too strongly, and changes between like cases by 0.08 eV (23%). The other methods' errors in the energies were 9% in rev-vdW-DF2, 17% in RPBE-D3, 24% in HSE06-D3 and 19% in ωB97M-V. None of those adsorbates had Cl or Ti, so this case counts as unchecked. In 76 adsorptions of molecules on silicon and, less often, its oxide and nitride, mostly weak ones, the mean differences from our values corrected to CCSD(T) were 8% (0.05 eV) for r²SCAN+rVV10, 10% for rev-vdW-DF2, 12% for ωB97M-V, 15% for RPBE-D3 and 17% for HSE06-D3. In 70 random cases, two searches that were at least as thorough as this one differed by over 0.05 eV in five (by up to 1.2 eV, or about 50%), and in a sixth only one of them found a minimum with the molecule whole. So a lower structure is missed in a few per cent or more. In 25 cases, 1.3 to 2 times the area moved the energy by 0.02 eV on average (1%), and 0.19 at most. In 27 cases on nine crystalline faces, a slab half as thick again moved it by 0.01 eV on average (1%) and 0.08 at most, but on rutile TiO₂(110) the thickness moved it by up to 0.3 eV (12%)."}, "doubts": ["Some of these results are doubtful; see the notes after them."], "adsorption_energy_eV": {"RPA+rSE": -3.74, "RPA": -3.08, "r²SCAN+rVV10": -3.48, "rev-vdW-DF2": -3.15, "RPBE-D3": -3.04, "HSE06-D3": -3.72, "ωB97M-V": -3.47}, "agreement": "All the methods agree on the sign.", "parts_of_RPA+rSE_eV": {"without_correlation": -1.29, "RPA_correlation": -1.79, "single_excitations": -0.66}, "structure": {"about": "In Å, from the slab's nearest atom, with z along the outward normal.", "cell_ang": [[12.576, 0.0, 0.0], [-6.288, 10.891, 0.0], [0.0, 0.0, 28.0]], "adsorbate": ["Ti 0.45 -1.25 1.44", "Cl -1.77 -0.44 2.44", "Cl 1.02 0.61 2.63", "Cl 2.83 -1.76 2.52", "Cl -0.14 -3.36 2.57"], "nearest_atoms_of_the_slab": ["O 0.00 0.00 0.00", "O 1.65 -1.86 0.01", "O -0.78 -2.33 -0.02", "Al 3.16 -0.93 0.49", "Al -1.64 0.64 0.48", "Al -0.58 -4.04 0.45", "O -2.77 -0.41 -0.23", "Al 0.28 -1.45 -1.45", "O 0.95 -4.58 -0.11", "O 4.61 -1.52 -0.11", "O 2.74 0.64 -0.08", "O 0.82 2.64 -0.04", "O 3.60 -3.91 -0.06", "Al 1.23 1.13 -0.93", "O -1.85 -5.07 -0.04", "O -1.77 2.25 -0.04", "Al 2.10 -3.51 -0.95", "Al -2.38 -1.95 -0.96"]}, "notes_on_the_results": {"doubts": ["It counts as whole, but has 2 Ti–Cl bonds stretched by over 18%, and so has gone part of the way to a reaction."]}, "run_times": ["the RPA on PBEsol's orbitals, in the DFT code (145 atoms): 57 s on one H200.", "the RPA on PBEsol's orbitals, in the DFT code (140 atoms): 59 s on one H100.", "the RPA on PBEsol's orbitals, for the free adsorbate, in the DFT code (5 atoms): 21 s on one H200."]}